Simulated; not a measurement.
{"formula": "BaPF", "space_group": "Cmcm", "property": "optical response and colour of a metal", "method": {"name": "r²SCAN", "program": "dft", "known_error": "In our tests on 21 metals, its reflectance near 633 nm missed the measured one by 4 percentage points in the median, but by 19 to 28 in copper, TiN and AuAl₂, and in an earlier test by 38 in VN."}, "notes": ["The spectrum is that of independent particles, without local fields or spin–orbit coupling. The free electrons' damping isn't calculated, but taken as 0.1 eV. The transitions between bands are smeared by 0.1 eV, and their lifetimes, which would smooth peaks and dips, are left out.", "The lowest plasmon is taken as the first energy at which ε₁ rises through zero with an ε₂ under 2, or under 5 if that zero is sharp. The strongest peak of energy loss can lie far higher."], "values": {"unscreened_plasma_energy_of_free_electrons_eV": 3.26, "least_unscreened_plasma_energy_over_polarisations_eV": 0.07, "polarisation_of_plasmon_and_onset": "along c", "lowest_plasmon_eV": 2.48, "interband_onset_eV": null, "width_of_clear_window_above_plasmon_eV": 0.4, "reflectance_percent": {"450 nm": 13, "550 nm": 36, "633 nm": 38, "650 nm": 38}, "permittivity_at_633_nm": {"ε1": 0.94, "ε2": 0.38}, "dip_in_reflectance": {"wavelength_nm": 480, "reflectance_percent": 10}, "interband_ε2": {"0.5 eV": 35, "0.75 eV": 6.0, "1 eV": 2.0, "1.25 eV": 0.93, "1.5 eV": 0.51, "2 eV": 0.22, "3 eV": 1.6, "5 eV": 4.6}, "colour_CIELAB": {"L*": 65, "a*": -2, "b*": 36, "C*": 36}, "sunlight_absorbed_by_an_opaque_piece_percent": 64, "daylight_through_a_10_nm_film_percent": 85, "width_of_hyperbolic_range_eV": 2.14, "absorption_of_a_small_sphere_in_water_um2_per_um3": {"400 to 700 nm": 16, "700 to 1350 nm": 1.7}, "mean_interband_ε2_from_800_to_2500_nm": 5.2}, "structure": {"cell": {"a": 4.421, "b": 14.928, "c": 4.079}, "sites": [["Ba", "4c", 0, 0.146, 0.25], ["P", "4c", 0, 0.465, 0.25], ["F", "4c", 0, 0.744, 0.25]], "relaxed_in": "r²SCAN", "starting_structure": "a calculated one from the Alexandria database"}, "ground_state": {"method": "r²SCAN", "program": "dft", "energy_above_hull_meV_per_atom": 25, "magnetic_order": "none"}, "notes_on_the_results": {"notes": ["A reflectance is a flat surface's at normal incidence, and the colour is that of its mirror reflection in daylight. They and ε are means over polarisations. The film is free-standing, and the sunlight is AM1.5G. The sphere is far smaller than the wavelength, and a value for a range is a mean over photon energy. The dip is the lowest clear local minimum from 390 to 750 nm, and its place is only rough.", "The crystal is so anisotropic that the film is calculated from the whole tensor of ε, and not from its mean. The film's value is the daylight that passes through flat grains which are much wider than the wavelength, averaged over all their orientations, for unpolarised light that falls face on. A single crystal 10 nm thick would pass 69 to 94%, depending on its orientation. A film whose grains are far smaller than its thickness would pass 81%, by Bruggeman's effective medium. We haven't tested either model of the grains against a measured film, and grains of a size between them can give a value outside both.", "The free electrons' plasma energy is 3.26 eV (1.9 along a, 0.1 along b and 5.3 along c). The plasmon is given for light polarised along c, where the crystal conducts best. With the transitions between bands, the lowest plasmon lies at 2.48 eV, where that polarisation's ε₁ rises through zero and ε₂, with the free electrons' part, is 0.37. By axis, the lowest plasmons are: 0.98 eV along a, none under 8 eV along b and 2.48 eV along c.", "Up to 8 eV, the mean ε₂ of the transitions between bands has local peaks of 60 at 0.4 eV, 4.0 at 3.6 eV, 6.0 at 4.5 eV and 5.3 at 6.2 eV. For light polarised along c, the ε₂ of the transitions between bands is already over 1 at 0.3 eV, the lowest energy that is looked at, so no onset is given. But it falls under 1 higher up. Counting only energies below 5 eV, it stays there longest from 1.59 eV, and that stretch ends at 2.88 eV. It stays under 1 from the plasmon up to 2.88 eV, which is a clear window of 0.40 eV.", "At 633 nm, by axis, ε is 3.5 + 0.22i along a, 5.1 + 0.09i along b and −5.8 + 0.81i along c. Depending on the polarisation, it reflects 9% along a, 15% along b and 91% along c, a contrast of 81 points by the unrounded values.", "Between 0.5 and 5 eV, a small sphere of it in water absorbs with its most prominent peak at 2.14 eV, where its cross-section for each volume is 130 μm² per μm³ and ε is −3.5 + 0.59i for the polarisation that absorbs most. The sphere's plasmon needs ε₁ near −3.5 and a small ε₂.", "From 0.3 eV, the lowest energy that is looked at, to 2.44 eV the crystal is hyperbolic: ε₁ is negative for one polarisation and positive for another, and in both larger in size than ε₂. The loss matters least at 1.76 eV, where ε is 3.2 + 0.24i along a, 5.0 + 0.10i along b and −9.0 + 1.2i along c. Its upper end is set by the negative ε₁, and just beyond it ε is −0.30 + 0.38i along c."]}, "run_times": {"this_property": ["r²SCAN single point with independent-particle optics (6 atoms, 448 k-points, 112-point k-mesh for the optics, 72 bands, k·p interpolation between the k-points): 37 s on 4 vCPUs (AMD EPYC)."]}}